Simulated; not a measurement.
{"formula": "CuCrO4", "space_group": "Imma", "property": "magnetic ground state among collinear orders", "method": {"name": "r²SCAN+rVV10", "program": "dft", "known_error": "On insulators without a U in our tests, it told rightly whether a magnet has a net moment or is an antiferromagnet in 124 of 135, missed measured ordered moments by 0.4 μB on average, and gave an order to 9 of 22 that really have none. Its competing phases and elements may have used any of our builds. Put on one zero, their energies agreed within 0.13 meV per atom in nine of ten, but about one magnetic run in fifty ended in another state."}, "notes": ["The moments are spins alone, and a site's is that within a sphere whose radius is about 0.4 of its atom's shortest bond.", "A label such as O1 counts that element's sites, in the structure's order.", "Without a U, the gap in r²SCAN+rVV10 of a compound with moments on an open d shell can be several times too narrow."], "caution": "Some of these results are doubtful; see the notes after them.", "structure": {"cell": {"a": 5.484, "b": 5.809, "c": 8.68}, "sites": [["Cu", "4a", 0, 0, 0], ["Cr", "4e", 0, 0.25, 0.3823], ["O", "8h", 0, 0.0283, 0.2757], ["O", "8i", 0.236, 0.25, 0.0084]], "relaxed_in": "r²SCAN+rVV10", "starting_structure": "a calculated one from the Alexandria database"}, "values": {"magnetic_order": "antiferromagnetic", "kind_of_order_is_decided_in_this_method": true, "net_moment_μB_per_formula_unit": 0.0, "site_moments_μB": {"Cu": [0.66, -0.66], "O1": [0.04, -0.04], "O2": [0.11, -0.11, 0.0]}, "list_of_orders": [{"order": "the ground state's order (spins opposed in half of the Cu–Cu pairs at 2.90 Å, half at 5.13 Å and none at 5.49 Å)", "energy_meV_per_magnetic_atom": -5.1}, {"order": "spins opposed in half of the Cu–Cu pairs at 2.90 Å, half at 5.13 Å and all at 5.49 Å", "energy_meV_per_magnetic_atom": -4.3}, {"order": "parallel spins", "energy_meV_per_magnetic_atom": 0}, {"order": "spins opposed in none of the Cu–Cu pairs at 2.90 Å, all at 5.13 Å and none at 5.49 Å", "energy_meV_per_magnetic_atom": 0.2}, {"order": "spins opposed in all of the Cu–Cu pairs at 2.90 Å, none at 5.13 Å and none at 5.49 Å", "energy_meV_per_magnetic_atom": 0.5}]}, "ground_state": {"method": "r²SCAN+rVV10", "program": "dft", "energy_above_hull_meV_per_atom": 46}, "notes_on_the_results": {"notes": ["By their coarse meshes of k-points, the list's energies can be several meV off.", "The crystal's strongest bonds, judged by their lengths, formed layers before its relaxation, and now form a three-dimensional network.", "The crystal lies 46 meV per atom above another structure of this formula, in space group P2_1/m.", "Spins are opposed in half of the Cu–Cu pairs at 2.90 Å. The spins form (011) layers 2.4 Å apart, two up and two down.", "This is the lowest state found from 14 collinear starts. The list's distances and energies, per Cu, are from rougher runs with fewer k-points, on the structure relaxed from parallel spins. With the two compared states relaxed and with the full k-points, this state lies 5.6 meV per Cu below parallel spins. The list leaves out further states, from +0.4 up."]}}